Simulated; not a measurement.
{"formula": "CaRuAl4Si2", "space_group": "P4/mmm", "property": "orbital make-up of the electronic states", "method": {"name": "r²SCAN, with Löwdin's projections of the states", "program": "our DFT code", "known_error": "In our tests on 61 crystals, our DFT code and VASP agreed within 0.05 eV on a centre and 1 point on a share nine times in ten, but another choice of orbitals often changes a share by 10 to 60% of itself, and typically moves a centre by 0.1 eV, or by 0.3 for an early metal's d and 0.7 for a metal's p."}, "notes": ["Our DFT code projects the states on free atoms' orbitals, made orthogonal by Löwdin's method, and our own script averages over energy, so counts and shares are approximate.", "A shell's centre is the mean energy of the middle 80% of its filled states, over all its element's atoms, and its marks are the means around their 10% and 90% points. Its count includes its share of the bonds, so a formally empty shell has one too.", "Energies are from the Fermi level, and states are counted down to −12 eV, or −17 for Al 3p and Si 3p. A shell may have gaps between its marks, so its centre is a mean and needn't be a level. Weight in a distant band can pull a mark far out, and the centre too.", "Densities of states are of both spins, and are converged to about 5%, except beside narrow peaks and in dips. Those at the Fermi level are averaged over about 0.1 eV, so beside a steep edge they take in its tail.", "The rest of the states lies in shells that aren't named, such as most elements' outer s, or in no orbital, as between the atoms. Most metals' empty p shells aren't projected on, so their neighbours' counts and shares take in part of that weight.", "The empty d shell of Ca is projected on for the shares, and not for the counts.", "The d shell of Ca is wide enough to take in part of the neighbours' states, so its weight at the Fermi level can be too high."], "values": {"filled_shells": {"Ru 4d": {"electrons_per_atom": 7.9, "centre_eV": -2.41, "lower_mark_eV": -4.4, "upper_mark_eV": -0.9}, "Al 3p": {"electrons_per_atom": 2.0, "centre_eV": -3.96, "lower_mark_eV": -8.7, "upper_mark_eV": -1.0}, "Si 3p": {"electrons_per_atom": 3.3, "centre_eV": -3.45, "lower_mark_eV": -7.1, "upper_mark_eV": -0.9}}, "states_at_the_fermi_level_per_eV_per_atom": 0.25, "mean_states_per_eV_per_atom_in_ranges_from_the_fermi_level": {"−1.5 to 0 eV": 0.42, "−0.3 to 0 eV": 0.28, "0 to 0.3 eV": 0.21, "0 to 1.5 eV": 0.27}, "shares_at_the_fermi_level_percent": {"Al 3p": 37, "Ru 4d": 20, "Si 3p": 18, "Ca 3d": 8, "the rest": 17}, "states_at_the_fermi_level_per_eV_per_atom_of_its_element": {"Ca 3d": 0.17, "Ru 4d": 0.4, "Al 3p": 0.19, "Si 3p": 0.18}}, "structure": {"cell": {"a": 4.101, "c": 8.465}, "sites": [["Ca", "1a", 0, 0, 0], ["Ru", "1b", 0, 0, 0.5], ["Al", "4i", 0, 0.5, 0.3315], ["Si", "2h", 0.5, 0.5, 0.1395]], "relaxed_in": "r²SCAN", "starting_structure": "a calculated one, made by putting other elements into a structure from the Materials Project or the Crystallography Open Database and relaxing it with the learned potential PET-OMat"}, "ground_state": {"method": "r²SCAN", "program": "our DFT code", "energy_above_hull_meV_per_atom": 59, "magnetic_order": "none"}, "notes_on_the_results": {"notes": ["Within 1.5 eV of the Fermi level the density of states, per eV and atom and averaged over about 0.1 eV, is highest (0.60) at the lower end of that range. Within 1.5 eV of the Fermi level it is lowest (0.17) at +0.45 eV."]}, "run_times": {"this_property": ["Our DFT code, r²SCAN single point with density of states, 2 runs (8 atoms, 405 k-points, 2,048-point k-mesh for the density of states): 8 to 10 s each on 16 vCPUs (AMD EPYC).", "Of these, the runs added for the analysis of the shells (methods run: r²SCAN) used 2.7 vCPU-minutes.", "Of these, the runs added for the analysis of the Fermi level (methods run: r²SCAN) used 2.1 vCPU-minutes.", "A calculation may also rest on runs that weren't added for it."]}}